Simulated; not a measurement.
{"formula": "MgRhAsO6", "space_group": "P-31c", "property": "magnetic ground state among collinear orders", "method": {"name": "r²SCAN", "program": "dft", "known_error": "On insulators without a U in our tests, it told rightly whether a magnet has a net moment or is an antiferromagnet in 124 of 135, missed measured ordered moments by 0.4 μB on average, and gave an order to 9 of 22 that really have none. Its competing phases and elements may have used any of our builds. Put on one zero, their energies agreed within 0.13 meV per atom in nine of ten, but about one magnetic run in fifty ended in another state."}, "notes": ["The moments are spins alone, and a site's is that within a sphere whose radius is about 0.4 of its atom's shortest bond. That holds only a third to three quarters of a 4d or 5d ion's spin."], "caution": "Some of these results are doubtful; see the notes after them.", "structure": {"cell": {"a": 4.935, "c": 8.867}, "sites": [["Mg", "2b", 0, 0, 0], ["Rh", "2c", "1/3", "2/3", 0.25], ["As", "2d", "2/3", "1/3", 0.25], ["O", "12i", 0.0179, 0.3622, 0.6362]], "relaxed_in": "r²SCAN", "starting_structure": "a calculated one from the Alexandria database"}, "values": {"magnetic_order": "antiferromagnetic", "kind_of_order_is_decided_in_this_method": true, "net_moment_μB_per_formula_unit": 0.0, "site_moments_μB": {"Rh": [0.73, -0.73], "O": [0.15, -0.15]}, "list_of_orders": [{"order": "the ground state's order (spins opposed in none of the Rh–Rh pairs at 4.94 Å and all at 5.27 Å)", "energy_meV_per_magnetic_atom": -5.3}, {"order": "spins opposed in none of the Rh–Rh pairs at 4.94 Å and half at 5.27 Å", "energy_meV_per_magnetic_atom": -2.4}, {"order": "parallel spins", "energy_meV_per_magnetic_atom": 0}, {"order": "spins opposed in 2/3 of the Rh–Rh pairs at 4.94 Å and 2/3 at 5.27 Å", "energy_meV_per_magnetic_atom": 102}]}, "ground_state": {"method": "r²SCAN", "program": "dft", "energy_above_hull_meV_per_atom": 101}, "notes_on_the_results": {"notes": ["By their coarse meshes of k-points, the list's energies can be several meV off.", "Spins are parallel out to 4.93 Å, and opposed in all of the Rh–Rh pairs at 5.27 Å and in all at 7.22 Å. The spins form alternating (001) layers, 4.4 Å apart.", "This is the lowest state found from seven collinear starts. The list's distances and energies, per Rh, are from rougher runs with fewer k-points, on the structure relaxed from parallel spins. With the two compared states relaxed and with the full k-points, this state lies 5.0 meV per Rh below parallel spins. The list leaves out further states, from +103 up.", "Without a U, the gap in r²SCAN of a compound with moments on an open d shell can be several times too narrow.", "The ground state leaves out spin–orbit coupling, which is strong on Rh, and can change or remove the moments, and with them the order and any gap."]}}